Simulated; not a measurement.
{"formula": "C7H11NO3S", "space_group": "Cc", "property": "electric field gradients and quadrupole couplings", "method": {"name": "r²SCAN+rVV10", "program": "dft", "known_error": "In our tests on 74 crystals, 83 quadrupole couplings of various elements lay typically 10% from the measured ones, and within 25% four times in five, though small ones can be far off."}, "notes": ["The gradients are for atoms at rest. Vzz is the tensor's principal value of largest size. A coupling is the size of eQVzz/h, for the isotope's tabulated quadrupole moment Q (Stone, IAEA, INDC(NDS)-0833, 2021). A site's number counts its element's sites in the structure's order.", "Our tests had no ²H, and no ¹⁴N in a molecule. Where water or a CH₃, NH₃ or NH₄ group turns, a measured coupling is an average, and can be far smaller.", "The remaining notes are on the crystal's structure and ground state.", "In a crystal of molecules, the gap in r²SCAN+rVV10 was typically 35 to 45% narrower than by G₀W₀ in our tests."], "caution": "Some of these results are doubtful; see the notes after them.", "structure": {"cell": {"a": 7.06, "b": 10.186, "c": 10.893, "beta": 105.57}, "sites": [["C", "4a", 0, 0.0319, 0], ["C", "4a", 0.0222, 0.4398, 0.6318], ["C", "4a", 0.0709, 0.1748, 0.0159], ["C", "4a", 0.0978, 0.0447, 0.6254], ["C", "4a", 0.2484, 0.2068, 0.9669], ["C", "4a", 0.4357, 0.0364, 0.2414], ["C", "4a", 0.4391, 0.1326, 0.013], ["H", "4a", 0.0485, 0.3282, 0.4683], ["H", "4a", 0.0378, 0.012, 0.4184], ["H", "4a", 0.182, 0.4451, 0.6624], ["H", "4a", 0.1914, 0.124, 0.6093], ["H", "4a", 0.2007, 0.1948, 0.8631], ["H", "4a", 0.2834, 0.3109, 0.9833], ["H", "4a", 0.3402, 0.4703, 0.4816], ["H", "4a", 0.4529, 0.2566, 0.4738], ["H", "4a", 0.476, 0.063, 0.7762], ["H", "4a", 0.5048, 0.1027, 0.3188], ["H", "4a", 0.4856, 0.4146, 0.1662], ["O", "4a", 0.2728, 0.2921, 0.2384], ["O", "4a", 0.4376, 0.009, 0.5144], ["O", "4a", 0.4434, 0.3019, 0.7207], ["N", "4a", 0.2225, 0.0459, 0.2197], ["S", "4a", 0.1269, 0.1933, 0.1858]], "relaxed_in": "r²SCAN+rVV10", "starting_structure": "a measured one from the Crystallography Open Database"}, "values": {"sites": {"C1": {"Vzz_1e21_V_per_m2": -1.28, "asymmetry": 0.92}, "C2": {"Vzz_1e21_V_per_m2": 3.71, "asymmetry": 0.35}, "C3": {"Vzz_1e21_V_per_m2": 1.95, "asymmetry": 0.53}, "C4": {"Vzz_1e21_V_per_m2": 3.38, "asymmetry": 0.53}, "C5": {"Vzz_1e21_V_per_m2": 0.88, "asymmetry": 0.86}, "C6": {"Vzz_1e21_V_per_m2": 3.18, "asymmetry": 0.33}, "C7": {"Vzz_1e21_V_per_m2": 3.61, "asymmetry": 0.18}, "H1": {"Vzz_1e21_V_per_m2": 2.67, "asymmetry": 0.08, "isotope": "2H", "quadrupole_coupling_size_MHz": 0.185, "highest_NQR_line_MHz": 0.142}, "H2": {"Vzz_1e21_V_per_m2": 2.71, "asymmetry": 0.03, "isotope": "2H", "quadrupole_coupling_size_MHz": 0.187, "highest_NQR_line_MHz": 0.142}, "H3": {"Vzz_1e21_V_per_m2": 2.67, "asymmetry": 0.09, "isotope": "2H", "quadrupole_coupling_size_MHz": 0.185, "highest_NQR_line_MHz": 0.143}, "H4": {"Vzz_1e21_V_per_m2": 2.73, "asymmetry": 0.09, "isotope": "2H", "quadrupole_coupling_size_MHz": 0.189, "highest_NQR_line_MHz": 0.146}, "H5": {"Vzz_1e21_V_per_m2": 2.68, "asymmetry": 0.04, "isotope": "2H", "quadrupole_coupling_size_MHz": 0.185, "highest_NQR_line_MHz": 0.141}, "H6": {"Vzz_1e21_V_per_m2": 2.74, "asymmetry": 0.05, "isotope": "2H", "quadrupole_coupling_size_MHz": 0.19, "highest_NQR_line_MHz": 0.144}, "H7": {"Vzz_1e21_V_per_m2": 2.76, "asymmetry": 0.04, "isotope": "2H", "quadrupole_coupling_size_MHz": 0.191, "highest_NQR_line_MHz": 0.145}, "H8": {"Vzz_1e21_V_per_m2": 2.69, "asymmetry": 0.04, "isotope": "2H", "quadrupole_coupling_size_MHz": 0.186, "highest_NQR_line_MHz": 0.142}, "H9": {"Vzz_1e21_V_per_m2": 2.68, "asymmetry": 0.06, "isotope": "2H", "quadrupole_coupling_size_MHz": 0.185, "highest_NQR_line_MHz": 0.142}, "H10": {"Vzz_1e21_V_per_m2": 2.77, "asymmetry": 0.09, "isotope": "2H", "quadrupole_coupling_size_MHz": 0.192, "highest_NQR_line_MHz": 0.148}, "H11": {"Vzz_1e21_V_per_m2": 2.64, "asymmetry": 0.06, "isotope": "2H", "quadrupole_coupling_size_MHz": 0.182, "highest_NQR_line_MHz": 0.139}, "O1": {"Vzz_1e21_V_per_m2": 12.0, "asymmetry": 0.11, "isotope": "17O", "quadrupole_coupling_size_MHz": 7.41, "highest_NQR_line_MHz": 2.22}, "O2": {"Vzz_1e21_V_per_m2": -20.3, "asymmetry": 0.29, "isotope": "17O", "quadrupole_coupling_size_MHz": 12.6, "highest_NQR_line_MHz": 3.72}, "O3": {"Vzz_1e21_V_per_m2": 11.8, "asymmetry": 0.13, "isotope": "17O", "quadrupole_coupling_size_MHz": 7.28, "highest_NQR_line_MHz": 2.18}, "N": {"Vzz_1e21_V_per_m2": -11.3, "asymmetry": 0.11, "Vzz_axis": "at 75° to its shortest bond (to C)", "isotope": "14N", "quadrupole_coupling_size_MHz": 5.58, "highest_NQR_line_MHz": 4.34}, "S": {"Vzz_1e21_V_per_m2": -3.48, "asymmetry": 0.97, "isotope": "33S", "quadrupole_coupling_size_MHz": 5.84, "highest_NQR_line_MHz": 3.35}}}, "ground_state": {"method": "r²SCAN+rVV10", "program": "dft", "energy_above_hull_meV_per_atom": 265, "magnetic_order": "none"}, "notes_on_the_results": {"notes": ["Among the atoms of N, Vzz lies along 2 different directions.", "By Löwdin's projections, N's p orbital along the axis of Vzz holds 1.72 electrons, and the two across it 1.17 each on average. These counts move charge from anions to cations, so they compare only between sites with like neighbours, and to about 0.03 electron. In our tests such counts followed large changes of a gradient, but not always those of about 10%.", "Where the asymmetry is near 1, Vzz's sign and axis say little."]}, "run_times": {"this_property": ["r²SCAN+rVV10 single point with electric field gradients (46 atoms, 120 k-points): 20 s on 16 vCPUs (AMD EPYC).", "r²SCAN+rVV10 single point (46 atoms, 120 k-points): 24 s on 16 vCPUs (AMD EPYC).", "Together these used 12 vCPU-minutes."]}}